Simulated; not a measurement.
{"formula": "K2Na4Be2O5", "space_group": "P4_2/mnm", "property": "self-trapping of a carrier as a small polaron", "of": {"carrier": "electron"}, "method": {"name": "r²SCAN supercell at one k-point, searched from several distortions in PBEsol, with the carrier's self-interaction avoided by taking its energy from an orbital of the distorted, neutral cell and its forces from a run with a twentieth of it", "program": "VASP 6.6.1, with our DFT code for the permittivities", "known_error": "In 34 cases in oxides and halides, of which only three were free holes, it agreed with measurement on whether a carrier traps itself."}, "notes": ["A starting distortion around a single atom was calculated for K and Na, and for no other element.", "Only a few of the crystal's bonds and sites were distorted, so a trap elsewhere isn't ruled out.", "The remaining notes are on the crystal's structure and ground state.", "The gap in r²SCAN is typically 20 to 30% too narrow, by our tests."], "structure": {"cell": {"a": 5.923, "c": 9.948}, "sites": [["K", "4f", 0.32, 0.32, 0], ["Na", "4d", 0, 0.5, 0.25], ["Na", "4e", 0, 0, 0.2256], ["Be", "4g", 0.1873, 0.8127, 0], ["O", "2a", 0, 0, 0], ["O", "8j", 0.2257, 0.2257, 0.3619]], "relaxed_in": "r²SCAN", "starting_structure": "a calculated one from the Materials Project"}, "values": {"trapping_energy_eV": 0.0}, "ground_state": {"method": "r²SCAN", "program": "our DFT code", "energy_above_hull_meV_per_atom": 0, "magnetic_order": "none"}, "notes_on_the_results": {"notes": ["The supercell has 104 atoms, and its images lie 11.8 Å apart. In that cell, at one mean-value k-point, away from Γ, VASP relaxed four starting distortions with PBEsol, in which none bound the electron, and then the likeliest of them with r²SCAN. In r²SCAN, at that k-point, the undistorted cell's lowest empty orbital is 54% on K, 23% on O and 20% on Na, counting only what lies within spheres about the atoms, which would miss much of it if it is s-like.", "No self-trapped electron was found. From the likeliest starting structure it spread too far to count as localised in both functionals, even when the forces that it exerts on the atoms were artificially increased. So the trapping energy is given as 0. A large polaron, wider than the cell, isn't ruled out."]}, "run_times": {"this_property": ["Our DFT code, r²SCAN single point (26 atoms, 36 k-points): 16 s on 4 vCPUs (Intel Xeon).", "Our DFT code, r²SCAN DFPT Γ-point phonons, permittivity and Born charges with their ground state (26 atoms, 36 k-points, further k-points of its own for the field's response): 37 s on 16 vCPUs (AMD EPYC)."]}}